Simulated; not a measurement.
{"formula": "Ca4N2S", "space_group": "Cmcm", "property": "Seebeck coefficient against doping and temperature", "of": {"carriers": "electrons"}, "method": {"name": "Boltzmann equation at a constant relaxation time, on HSE06's bands with spin–orbit coupling, as our own script fitted them to its levels and r²SCAN's", "program": "The DFT code and BoltzTraP2 26.3.1", "known_error": "In our only tests with gaps over 1 eV in r²SCAN, on three oxides and TiCoSb, whose gaps reach 2.2 eV, it fell short of all 14 measured coefficients, typically by a third. Our checks add no k-points between the lines that a note describes, so a value can occasionally be off by several times what they show, above all where many bands cross near an edge, as in a supercell."}, "notes": ["Each mass is that of one parabolic band with as many electrons and the same conductivity or Seebeck coefficient.", "The values without an axis are for grains of all orientations side by side.", "While one sign of carrier conducts, the coefficient depends on how the relaxation time changes with energy, and not on its length. The second set of values has scattering in proportion to the density of states, which in doped crystals missed measurements by more, nearly always falling short, and sometimes had the wrong sign.", "Doping only moves the Fermi level in the static crystal's bands, which is crude at 10²¹ per cm³. Phonon drag and polarons are left out, and whether the crystal can be so doped or so heated isn't calculated.", "The remaining notes are on the crystal's structure and ground state.", "The gap in r²SCAN is typically 20 to 30% too narrow, by our tests."], "caution": "Some of these results are doubtful; see the notes after them.", "values": {"net_doping_per_cm3": [1e+18, 1e+19, 1e+20, 1e+21], "seebeck_coefficient_microvolt_per_K": {"300 K": [-378, -190, -59, -31], "600 K": [-472, -278, -115, -56], "900 K": [-538, -342, -168, -78]}, "seebeck_coefficient_with_scattering_by_density_of_states_microvolt_per_K": {"300 K": [-326, -142, -19, -2], "600 K": [-410, -217, -51, 7], "900 K": [-463, -267, -86, 6]}, "seebeck_coefficient_by_axis_microvolt_per_K": {"a": {"300 K": [-379, -192, -61, -32], "600 K": [-476, -282, -120, -54], "900 K": [-544, -348, -174, -73]}, "b": {"300 K": [-378, -190, -59, -41], "600 K": [-474, -280, -118, -72], "900 K": [-545, -349, -178, -95]}, "c": {"300 K": [-375, -187, -55, null], "600 K": [-466, -271, -104, null], "900 K": [-522, -326, -146, null]}}, "conductivity_over_relaxation_time_1e18_per_ohm_m_s": {"300 K": [0.064, 0.62, 5.0, 22], "600 K": [0.055, 0.54, 4.5, 22], "900 K": [0.046, 0.45, 3.9, 21]}, "conductivity_over_relaxation_time_by_axis_1e18_per_ohm_m_s": {"a": {"300 K": [0.064, 0.63, 5.2, 26], "600 K": [0.056, 0.55, 4.7, 25], "900 K": [0.048, 0.47, 4.1, 24]}, "b": {"300 K": [0.068, 0.67, 5.3, 28], "600 K": [0.059, 0.58, 4.8, 28], "900 K": [0.05, 0.49, 4.3, 28]}, "c": {"300 K": [0.06, 0.58, 4.4, null], "600 K": [0.05, 0.49, 3.9, 11], "900 K": [0.04, 0.39, 3.2, 11]}}, "undoped_seebeck_coefficient_microvolt_per_K": {"900 K": -593}, "undoped_seebeck_coefficient_with_scattering_by_density_of_states_microvolt_per_K": {"900 K": -1026}, "undoped_seebeck_coefficient_by_axis_microvolt_per_K": {"a": {"900 K": -133}, "b": {"900 K": -951}, "c": {"900 K": -1017}}, "undoped_conductivity_over_relaxation_time_1e18_per_ohm_m_s": {"900 K": 4.7e-05}, "undoped_conductivity_over_relaxation_time_by_axis_1e18_per_ohm_m_s": {"a": {"900 K": 6.4e-05}, "b": {"900 K": 4.3e-05}, "c": {"900 K": 3.3e-05}}, "undoped_carriers_of_each_sign_per_cm3": {"900 K": 790000000000000.0}, "fermi_level_above_the_conduction_band_bottom_eV": {"300 K": [-0.05, 0.02, 0.16, 0.47], "600 K": [-0.16, -0.03, 0.14, 0.45], "900 K": [-0.29, -0.11, 0.1, 0.43]}, "conductivity_mass_in_electron_masses": {"300 K": [0.44, 0.45, 0.57, 1.3], "600 K": [0.51, 0.52, 0.63, 1.3], "900 K": [0.62, 0.63, 0.73, 1.4]}, "seebeck_mass_in_electron_masses": {"300 K": [0.41, 0.41, 0.43, 1.0], "600 K": [0.42, 0.43, 0.46, 0.95], "900 K": [0.47, 0.47, 0.52, 0.9]}, "highest_power_factor_over_relaxation_time_1e10_W_per_m_K2_s": {"300 K": 2.4, "600 K": 6.7, "900 K": 13}, "doping_at_that_power_factor_per_cm3": {"300 K": 2e+19, "600 K": 1e+21, "900 K": 9e+20}, "seebeck_coefficient_at_that_power_factor_microvolt_per_K": {"300 K": -138, "600 K": -56, "900 K": -80}, "with_a_coefficient_of_at_least_100_microvolt_per_K": {"highest_power_factor_over_relaxation_time_1e10_W_per_m_K2_s": {"600 K": 6.1, "900 K": 12}, "doping_at_that_power_factor_per_cm3": {"600 K": 6e+19, "900 K": 4e+20}, "seebeck_coefficient_at_that_power_factor_microvolt_per_K": {"600 K": -144, "900 K": -100}}, "gap_of_these_bands_eV": 1.9}, "structure": {"cell": {"a": 3.667, "b": 12.106, "c": 11.931}, "sites": [["Ca", "4a", 0, 0, 0], ["Ca", "4c", 0, 0.4439, 0.25], ["Ca", "8f", 0, 0.2642, 0.604], ["N", "8f", 0, 0.3639, 0.069], ["S", "4c", 0, 0.1111, 0.25]], "relaxed_in": "r²SCAN", "starting_structure": "a calculated one from the Alexandria database"}, "ground_state": {"method": "r²SCAN", "program": "dft", "energy_above_hull_meV_per_atom": 17, "magnetic_order": "none"}, "notes_on_the_results": {"notes": ["The bands are r²SCAN's, corrected by a fit to HSE06's own levels at 44 k-points. Near the edges the fit misses a point that is left out of it by about 4 meV, on average.", "The bands have a gap of 1.90 eV, against a gap of 1.37 eV in r²SCAN with spin–orbit coupling.", "Within 0.3 eV of their bottom, the conduction bands have minima at Γ (one valley).", "The sums count the calculated bands' states within 1.2 eV of the band edges, with BoltzTraP2's limit on the Fermi function's argument (fd._FD_XMAX) set to 60. For the second set, our script finds the mean squared velocity at each energy in bins of 0.005 meV, on up to eight randomly shifted k-meshes.", "BoltzTraP2 interpolated the bands from 216 k-points that symmetry leaves distinct, and misses further points near the edges by about 1 meV. The crystal's lattice planes lie up to 11.9 Å apart, so each k-point near a band edge was put on a line of 12 across the zone, at right angles to those planes. As a check, the sums were repeated with lines of half as many, and with a Fourier series that is smoother from one line to the next, each time with other random shifts. That changes the given tables of Seebeck coefficients and conductivities by 5% or less, with a coefficient's size taken as at least 86 μV/K and at most 500. Any that it changes by over 5%, or doesn't give, is null, as is an axis's coefficient wherever its conductivity is. So is any mass or power factor that rests on one, or itself changes by over 10%, or whose best doping isn't settled.", "The undoped values hang on the gap, and the coefficient above all on the assumption that electrons and holes have the same relaxation time. At 900 K they hold only for a perfect crystal, since a real one's defects can outnumber so few carriers. At 300 and 600 K so few carriers cross the gap that they aren't given.", "The highest power factor is sought among the dopings of 10¹⁷ to 10²¹ per cm³ that give the coefficient the carriers' own sign, and leave the Fermi level within 0.5 eV of the gap. At 600 K it is still rising at one of those limits. At 600 and 900 K its coefficient is under 100 μV/K in size, so the carriers' own conduction of heat would leave a poor thermoelectric."]}, "run_times": {"this_property": ["r²SCAN+SOC single point with band energies, 5 runs (14 atoms, 48 k-points): from 14 s (bands at 4 k-points) to 34 s (bands at 74 k-points) on 16 vCPUs (Intel Xeon), summing to 1.7 min.", "Gaussian-process model of a hybrid's correction to the bands, 3 runs: 1 s each on 4 vCPUs (AMD EPYC), summing to 3 s.", "HSE06+SOC single point with band energies, 2 runs (14 atoms, 12 k-points, light settings): 1.9 min (bands at 21 k-points) and 2.3 min (bands at 17 k-points) on 16 vCPUs (Intel Xeon).", "r²SCAN+SOC single point with band energies, 2 runs (14 atoms, 48 k-points): 37 s (bands at 67 k-points) and 44 s (bands at 68 k-points) on 16 vCPUs (Intel Xeon).", "BoltzTraP2, band interpolation and Boltzmann transport, 3 runs (14 atoms, 12 bands): from 11 s (126 irreducible k-points) to 17 s (216 irreducible k-points) on 4 vCPUs (AMD EPYC), summing to 40 s.", "BoltzTraP2, band interpolation and search for valleys (14 atoms, 12 bands, 87 irreducible k-points): 3 s on 4 vCPUs (AMD EPYC).", "Together these used 2.0 vCPU-hours."]}}